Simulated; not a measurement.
{"formula": "Sb8Te9", "space_group": "R-3m", "property": "dilute substitutional solute", "of": {"solute": "Bi"}, "method": {"name": "r²SCAN+rVV10 supercell, relaxed in a fixed cell and corrected for its strain", "program": "dft", "known_error": "In pure non-magnetic metals, plain r²SCAN missed 22 measured heats of solution by 0.13 eV on average and up to 0.5, 32 changes of volume by 0.6 Å³ and up to 3.8, with transition metals' the worst, and 18 bindings with a vacancy by 0.07 eV and up to 0.2, and all three heats at saturation were 0.3 to 0.7 eV too high; no compound was checked."}, "notes": ["One atom of Bi took the place of one of Sb or Te in a supercell of 136 atoms that repeats every 11.4 Å, and the atoms were relaxed in the fixed cell. Each of nine unlike sites was calculated.", "An element's sites are numbered in the order in which the structure lists them.", "The values leave out spin–orbit coupling."], "caution": "Some of these results are doubtful; see the notes after them.", "values": {"replaces": "Sb", "site": ["Sb", "6c", 0, 0, 0.3523], "heat_of_solution_from_its_element_eV": -0.34, "chemical_potential_of_the_replaced_atom_for_that_heat_from_its_element_eV": -0.02, "heat_of_solution_at_saturation_eV": 0.04, "change_of_volume_Å3_per_solute_atom": 2.2}, "structure": {"cell": {"a": 4.293, "c": 103.94}, "sites": [["Sb", "6c", 0, 0, 0.1179], ["Sb", "6c", 0, 0, 0.174], ["Sb", "6c", 0, 0, 0.3523], ["Sb", "6c", 0, 0, 0.4133], ["Te", "3a", 0, 0, 0], ["Te", "6c", 0, 0, 0.0637], ["Te", "6c", 0, 0, 0.2343], ["Te", "6c", 0, 0, 0.2981], ["Te", "6c", 0, 0, 0.4676]], "relaxed_in": "r²SCAN+rVV10", "starting_structure": "a measured one from the Crystallography Open Database"}, "ground_state": {"method": "r²SCAN+rVV10", "program": "dft", "energy_above_hull_meV_per_atom": 0, "magnetic_order": "none"}, "notes_on_the_results": {"notes": ["Its heat of solution on Sb3 is −0.34 eV, counted from rhombohedral Bi (space group R-3m), so dissolving it gives off heat. That is for the growth of the host that favours the solute most, with a chemical potential, counted from the element at 0 K, of −0.02 eV for Sb, in equilibrium with solid Sb₂Te₃ from the Materials Project. The heat would be −0.34 eV on Sb4, −0.32 eV on Sb1, −0.07 eV on Sb2, 0.03 eV on Te2, 0.08 eV on Te5, 0.12 eV on Te4, 0.51 eV on Te3 and 0.60 eV on Te1, in the growth that favours each. At saturation the heat on Sb3 is 0.04 eV, with chemical potentials, counted from the elements at 0 K, of −0.37 eV for Bi and 0.00 eV for Sb, in equilibrium with elemental Sb and solid BiSb₃Te₆ from the Materials Project. The higher the heat at saturation, the less dissolves.", "With the Bi on Sb3, relaxing moves the nearest atoms: 6 Te by 0.06 Å outwards on average. The Bi stays on the site, and as nearest neighbours has 6 Te at 3.08 to 3.20 Å. By the cell's stress and the host's bulk modulus, each atom of Bi would swell the crystal by 2.2 Å³, or 7% of a mean atom's volume. This state has no moments, and no run started with one on the solute.", "On Sb4 the Bi would change the volume by +4.4 Å³, and has 6 Te at 3.08 to 3.21 Å. On Sb1 it would change the volume by +2.6 Å³, and has 6 Te at 3.08 to 3.20 Å. On Sb2 it would change the volume by +3.7 Å³, and has 3 Sb at 3.00 Å and 3 Te at 3.56 Å. On Te2 it would change the volume by −7.0 Å³, and has 3 Sb at 3.02 Å.", "No site between the atoms was calculated. Each cell was relaxed again after the Bi had been pushed 0.3 Å off its place, so that no symmetry could hold it. That gained no more than 0.02 eV. A lower form may still have been missed. Zero-point motion and the entropy of vibrations are left out.", "Only the neutral solute was calculated. The host's bands only touch or overlap slightly, so the real crystal may have a gap, and a charged solute may then cost less.", "The remaining notes are on the crystal's structure and ground state.", "The ground state's bands, in r²SCAN+rVV10, touch or overlap only slightly, and that functional can close a real gap.", "Spin–orbit coupling takes the ground state's density of states at the Fermi level from 0.01 to 0.03 per eV per atom."]}, "run_times": {"this_property": ["Choice of a supercell: 2 s on 16 vCPUs (AMD EPYC).", "r²SCAN+rVV10 single point (17 atoms, 120 k-points): 12 s on 16 vCPUs (AMD EPYC).", "r²SCAN+rVV10 single point, 21 runs: from 16 s (17 atoms, 120 k-points) to 7.6 min (136 atoms, 15 k-points) on 16 vCPUs (AMD EPYC), summing to 73 min.", "r²SCAN+rVV10 relaxation in a fixed cell, 27 runs (136 atoms, 4 k-points): from 93 s (5 steps) to 5.4 min (9 steps) on 16 vCPUs, summing to 84 min.", "Together these used 42 vCPU-hours.", "Its runs, timed or not, include those on the perfect crystal, but not any shared ones behind its elements' energies and its competing phases."]}}